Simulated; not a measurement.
{"formula": "CaSc2TiO6", "space_group": "R3", "property": "point defect", "of": {"defect": "Li on Ca's site"}, "method": {"name": "HSE06 supercell at one k-point, with the atoms held where r²SCAN left them after a search in PBEsol, and corrected for its size", "program": "VASP 6.6.1, with our DFT code for the band gap and the permittivities, and pydefect 0.10.1 for the correction", "known_error": "Only two deep acceptors' levels were checked, which were 0.06 and 0.13 eV deeper than measured; it binds localised holes less deeply than our study in r²SCAN, by up to 2 eV in the widest gaps."}, "notes": ["Charges from +1 to −1 were calculated, in a supercell of 60 atoms whose images lie 9.5 Å apart. There, at one mean-value k-point, away from Γ, VASP relaxed nine defect structures with PBEsol, and then, with r²SCAN, the best at each charge that the defect held. A relaxation stops, often at its first step in the second functional, once it is predicted to gain under 4 meV more in the first or 8 meV in the second, and that gain is counted. One that runs out of steps may have up to 50 meV left. The size correction (after Kumagai and Oba) uses a static permittivity of 21 to 22 by axis.", "This Li has no valence electron left to give once the defect's charge is −1, so at +1 the further holes are on the host's atoms. Only the nearest neighbours are listed, so longer bonds may be left out.", "In such a compound of Ti, HSE06's gap may be too wide as well as too narrow, and the levels' depths err with it.", "The remaining notes are on the crystal's structure and ground state.", "In a wide-gap oxide of Ti, V, Nb, Ta, Mo or W, the gap in r²SCAN is typically 0 to 15% below the measured edge of absorption, by our tests."], "caution": "Some of these results are doubtful; see the notes after them.", "structure": {"cell": {"a": 5.356, "c": 14.302}, "sites": [["Ca", "3a", 0, 0, 0], ["Sc", "3a", 0, 0, 0.2195], ["Sc", "3a", 0, 0, 0.7236], ["Ti", "3a", 0, 0, 0.5177], ["O", "9b", 0.0182, 0.3345, 0.1246], ["O", "9b", 0.0786, 0.7088, 0.2828]], "relaxed_in": "r²SCAN", "starting_structure": "a calculated one from the Alexandria database"}, "values": {"host_band_gap_eV": 5.21, "stable_charges": [1, -1], "transition_levels": [{"charges": "+1/-1", "above_valence_band_eV": 1.06, "below_conduction_band_eV": 4.14}]}, "ground_state": {"method": "r²SCAN", "program": "our DFT code", "energy_above_hull_meV_per_atom": 74, "magnetic_order": "none"}, "notes_on_the_results": {"notes": ["VASP then ran HSE06 on three of the defect's structures and on the perfect cell, with the atoms held. Those are the states that were stable in r²SCAN or might become so, and the hybrid hasn't tested any other charge. The valence-band top is the perfect cell's highest level, moved by r²SCAN's step from its k-point to the true top, and the gap of 5.2 eV is HSE06's by our DFT code.", "As the Fermi level rises through the gap, the defect's charge goes from +1 to −1. (+1/−1) lies 1.06 eV above the valence-band top and 4.14 eV below the conduction-band bottom. It takes more than one electron at once (negative U), and there the charge 0 lies 0.20 eV higher.", "Counting from the valence-band top, the study from r²SCAN's energies, in the same gap, has (+1/0) unsettled at 0.80 eV; (0/−1) at 1.02 eV. That study's energy at a charge of 0 isn't plain r²SCAN's, whose self-interaction tends to spread a carrier. The trapped hole's energy is taken from its orbital, as calculated in the same structure without that carrier.", "At a charge of −1, it has 3 O at 1.99 Å, where Ca had 6 O at 2.24 to 2.49 Å (of which 3 O are now 2.92 Å away), and lies 0.5 Å off the site. At a charge of +1, it has 4 O at 1.93 to 2.50 Å, where Ca had 6 O at 2.24 to 2.49 Å (of which 2 O are now 2.89 to 2.93 Å away), and lies 0.4 Å off the site, and one O atom has moved 0.8 Å off its site, and two O have formed a bond of 1.50 Å.", "At a charge of +1, HSE06 leaves a force of 0.7 eV/Å, net of any in the perfect cell, on an atom, so that state might gain up to some tenths of an eV by relaxing. With self-interaction taken out, the study in r²SCAN traps a hole 1.02 eV from the valence-band top, at a charge of 0. Methods can differ by half an eV or more on such a carrier, even on one structure."]}, "run_times": {"this_property": ["Our DFT code, r²SCAN single point (10 atoms, 98 k-points): 8 s on 4 vCPUs (Intel Xeon).", "Our DFT code, HSE06 single point with band energies (10 atoms, 50 k-points, bands at 3 k-points): 33 s on 16 vCPUs (AMD EPYC).", "Our DFT code, r²SCAN single point with band energies (10 atoms, 196 k-points, bands at 4 k-points): 16 s on 4 vCPUs (AMD EPYC).", "Our DFT code, r²SCAN DFPT Γ-point phonons, permittivity and Born charges with their ground state (10 atoms, 98 k-points, further k-points of its own for the field's response): 20 s on 16 vCPUs (AMD EPYC).", "pydefect, finite-size charge corrections, 16 runs: 2 to 3 s each on 4 vCPUs (AMD EPYC), summing to 37 s.", "Its runs, timed or not, include those on the perfect crystal, and the semilocal search for the defect's structures."]}}